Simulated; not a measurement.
{"what": "The least recoil energy that knocks C off a surface, as in sputtering and in the ion step of plasma atomic layer etching", "surface": "4H-SiC(0001), with one OH on each top Si atom", "kick": "It's given to the C atom, along the outward normal.", "series": "Other records change the material, its ending, the modifier, its coverage, the kicked atoms or the angle.", "method": "Born–Oppenheimer molecular dynamics in plane-wave PAW DFT, with r²SCAN in VASP, a cutoff of 400 eV and no dipole correction. It has a shifted 2×2 mesh, Gaussian smearing of 0.08 eV, whose free energy it follows, and the PAW files C, H, O and Si.", "search": "The kicked atoms are given one common velocity, and the rest start still, at 0 K. Velocity Verlet moves them on VASP's forces, with no thermostat and a time step that keeps each move under about 0.1 Å. As bonds stretch, the electrons are solved again from spin-polarised starts, and a lower state is taken. A trial near the threshold then goes back to about where that state became the lower. The energy that it still gains is added to the outward motion of the kicked atoms and their ligands. A trial ends once the leading atom has turned back, or has come clear, with whatever it carries, by 2.5 Å more than the covalent radii's sum and at least 4 Å, or by 0.8 Å less once it's over the whole slab and pulled by under 0.2 eV/Å. One that does neither in 1.6 ps or 700 steps, or that nears the slab's next image, counts as not leaving. One that is clear counts as leaving if it has energy to spare. That is its kinetic energy along the normal, less the binding that remains and the numerical drift of the total energy, of which a hot molecule, or one with atoms that weren't kicked, is charged only its rise's share. The binding comes from the slab and the fragment calculated apart, each neutral and as it stands. Kicks are tried until one that takes it off and one that doesn't lie within 6%. That assumes that a stronger kick never does less, which can fail where the atom runs into others or can take them with it. Where that seemed likely, a weaker kick was tried too.", "limits": "This is one site and one direction, and counts only the first flight. What leaves is taken to be neutral, and the electrons stay in their lowest state that was found. Their total spin is free to change, which a real flight may be too quick for, and would then cost more. There are no vibrations, which would spread the threshold, and no spin–orbit coupling, which would lower it for a heavy open-shell atom. It isn't the ion energy at which sputtering begins, since an ion passes on only part of its energy, and that has to be turned outwards.", "check_against_measurements": "Three thresholds in r²SCAN were checked against electron-beam damage. A threshold's largest part is the energy to free an atom, which was checked by 24 elements' cohesive energies, without zero-point or spin–orbit terms. In r²SCAN those are a mean of 0.36 eV (6%) off, and the differences between elements 0.51 eV (25%), of which 94% have the right sign. The three thresholds meet the marks that were set beforehand, and those differences miss theirs, of 20%. Neither check has a surface of this sort, so it's unchecked.", "slab": "C₄₈H₂₄O₁₂Si₄₈, over 98 Å². The slab was cut from the bulk crystal, with 4 bilayers and an H-capped back. The lowest bilayer and its H are held. The best arrangements from annealing with the learned potential PET-MAD-S were at most 0.01 eV lower in DFT. The full, ordered layer is an idealised ending. It ends on a hexagonally stacked bilayer, which is one of this polytype's two sorts of terrace. Its lattice is r²SCAN+rVV10's, from our DFT code. Its free atoms were relaxed in r²SCAN in VASP, to a largest force of 0.02 eV/Å.", "threshold_in_r²SCAN": {"eV": 20.3, "between_eV": [20.3, 20.66], "found": "where the spare energy vanishes, by interpolation", "the_C_leaves_just_above_it_as": "C", "ratio_to_the_frozen_removal_energy": 1.5}, "the_kicked_atoms": {"about": "In r²SCAN, before the kick. Bonds are judged by distance, up to 1.25 times the covalent radii's sum, but none is counted between a compound's cations, and only one for an H on a non-metal. Bader's charges scatter by about 0.1 e between like atoms, and divide a bond between the host's own atoms unreliably.", "kicked_mass_Da": 12.0, "depth_of_the_C_under_the_highest_atom_Å": 2.67, "bonds_to_the_rest_Å": {"C–Si": [1.87, 1.88, 1.88, 1.89]}, "in_the_way": "Going straight, a kicked C would pass 1.11 Å from H 117. They're 2.89 Å apart at rest, and their covalent radii sum to 1.07.", "Bader_charges_e": {"the_kicked_C": -2.74, "mean_of_the_atoms_that_hold_it": {"Si": 2.82}}, "the_slab's_gap_on_these_k_points_eV": 3.1}, "frozen_removal_energy": {"about": "The energy to take the kicked atoms far away with every atom frozen, theirs and the slab's, as single points on the r²SCAN structure. The slab and the free atoms are each neutral, and each the lowest that a few starting spins led to. The other methods start from r²SCAN's electronic states, and only rVV10 has long-range dispersion. Nothing relaxes, so it's more than a desorption energy.", "eV": {"r²SCAN": 13.53, "r²SCAN+rVV10": 13.63, "PBEsol": 13.63, "RPBE": 12.66, "HSE06": 13.72}, "the_methods": "agree that it costs energy", "spread_eV": 1.06, "spread_%_of_r²SCAN's": 7.8, "moments_in_r²SCAN_μB": {"free C": 2, "the slab that is left": 2.0}}, "trials_in_r²SCAN": [{"kick_eV": 19.24, "outcome": "the C turned back", "after_fs": 70, "steps_calculated": 66, "highest_rise_Å": 3.41, "gained_by_changes_of_spin_state_eV": 0.23, "drift_of_the_total_energy_%_of_the_kick": 0.5}, {"kick_eV": 20.3, "outcome": "C comes clear, but would fall back", "after_fs": 108, "steps_calculated": 95, "highest_rise_Å": 6.15, "kinetic_energy_along_the_normal_eV": 0.68, "binding_that_remains_eV": 0.6, "spare_eV": -0.08, "gained_by_changes_of_spin_state_eV": 0.27, "drift_of_the_total_energy_%_of_the_kick": 0.8}, {"kick_eV": 20.66, "outcome": "C leaves", "after_fs": 85, "steps_calculated": 79, "highest_rise_Å": 5.87, "kinetic_energy_along_the_normal_eV": 1.31, "binding_that_remains_eV": 0.22, "spare_eV": 1.02, "gained_by_changes_of_spin_state_eV": 0.28, "drift_of_the_total_energy_%_of_the_kick": 0.4}, {"kick_eV": 24.05, "outcome": "C leaves", "after_fs": 40, "steps_calculated": 57, "highest_rise_Å": 4.77, "kinetic_energy_along_the_normal_eV": 5.65, "binding_that_remains_eV": 0.09, "spare_eV": 5.55, "gained_by_changes_of_spin_state_eV": 0.4, "drift_of_the_total_energy_%_of_the_kick": 0.1}], "least_energy_of_a_particle_that_could_give_the_kick": {"about": "By the kinematics of one elastic head-on collision, from the r²SCAN threshold. They hold only for one direct hit from behind the atom, as by an electron that has crossed a thin foil, and aren't thresholds for a plasma's ions.", "an_ion_eV": {"He": 27.1, "Ne": 21.7, "Ar": 28.6, "Kr": 46.3, "Xe": 66.2}, "an_electron_keV": 101.0}, "tests_of_the_method": {"The frozen removal energy in r²SCAN on a Γ-centred 3×3 mesh": {"eV": 13.53, "difference_eV": 0.0, "difference_%": 0.0}}, "structure": {"about": "In Å, with atoms counted from 0.", "cell": [[10.652, 0.0, 0.0], [-5.326, 9.225, 0.0], [0.0, 0.0, 25.3]], "symbols": ["C", "C", "C", "C", "C", "C", "C", "C", "C", "C", "C", "C", "Si", "Si", "Si", "Si", "Si", "Si", "Si", "Si", "Si", "Si", "Si", "Si", "C", "C", "C", "C", "C", "C", "C", "C", "C", "C", "C", "C", "Si", "Si", "Si", "Si", "Si", "Si", "Si", "Si", "Si", "Si", "Si", "Si", "C", "C", "C", "C", "C", "C", "C", "C", "C", "C", "C", "C", "Si", "Si", "Si", "Si", "Si", "Si", "Si", "Si", "Si", "Si", "Si", "Si", "C", "C", "C", "C", "C", "C", "C", "C", "C", "C", "C", "C", "Si", "Si", "Si", "Si", "Si", "Si", "Si", "Si", "Si", "Si", "Si", "Si", "H", "H", "H", "H", "H", "H", "H", "H", "H", "H", "H", "H", "O", "H", "O", "H", "O", "H", "O", "H", "O", "H", "O", "H", "O", "H", "O", "H", "O", "H", "O", "H", "O", "H", "O", "H"], "positions": [[-2.663, 4.612, 3.098], [-2.663, 7.687, 3.098], [0.0, 0.0, 3.098], [0.0, 3.075, 3.098], [0.0, 6.15, 3.098], [2.663, 1.537, 3.098], [2.663, 4.612, 3.098], [2.663, 7.687, 3.098], [5.326, 0.0, 3.098], [5.326, 3.075, 3.098], [5.326, 6.15, 3.098], [7.989, 1.537, 3.098], [-1.775, 6.15, 3.729], [3.551, 0.0, 3.729], [0.888, 1.537, 3.729], [0.888, 4.612, 3.729], [0.888, 7.687, 3.729], [3.551, 3.075, 3.729], [3.551, 6.15, 3.729], [8.876, 0.0, 3.729], [6.214, 1.537, 3.729], [6.214, 4.612, 3.729], [-4.438, 7.687, 3.729], [-1.775, 3.075, 3.729], [-1.775, 6.151, 5.617], [3.551, 0.001, 5.617], [0.888, 1.536, 5.617], [0.888, 4.611, 5.617], [0.888, 7.686, 5.617], [3.551, 3.076, 5.617], [3.551, 6.151, 5.617], [8.877, 0.001, 5.617], [6.214, 1.536, 5.617], [6.214, 4.611, 5.617], [-4.438, 7.686, 5.617], [-1.775, 3.076, 5.617], [-2.662, 4.614, 6.245], [-2.662, 7.689, 6.245], [-5.325, 9.223, 6.245], [0.0, 3.073, 6.245], [0.001, 6.148, 6.245], [2.663, 1.539, 6.245], [2.664, 4.614, 6.245], [2.663, 7.689, 6.245], [0.001, 9.223, 6.245], [5.326, 3.073, 6.245], [5.326, 6.148, 6.245], [7.989, 1.539, 6.245], [-2.662, 4.616, 8.129], [-2.662, 7.691, 8.129], [5.327, 9.22, 8.129], [0.001, 3.07, 8.129], [0.001, 6.145, 8.129], [2.664, 1.541, 8.129], [2.664, 4.616, 8.129], [2.664, 7.691, 8.129], [0.001, 9.22, 8.129], [5.327, 3.07, 8.129], [5.327, 6.145, 8.129], [7.99, 1.541, 8.129], [-0.887, 4.606, 8.763], [-0.887, 7.681, 8.763], [1.776, 0.006, 8.763], [1.776, 3.08, 8.763], [1.776, 6.155, 8.763], [4.439, 1.531, 8.763], [4.439, 4.606, 8.763], [4.439, 7.681, 8.763], [7.102, 0.006, 8.763], [7.102, 3.08, 8.763], [-3.55, 6.155, 8.763], [9.765, 1.531, 8.763], [-0.88, 4.596, 10.655], [-0.88, 7.671, 10.655], [1.782, 0.016, 10.656], [1.783, 3.091, 10.655], [1.782, 6.166, 10.655], [4.446, 1.521, 10.656], [4.446, 4.596, 10.656], [4.446, 7.671, 10.656], [7.108, 0.016, 10.655], [7.108, 3.091, 10.656], [-3.543, 6.166, 10.656], [9.771, 1.521, 10.655], [-2.648, 4.631, 11.263], [-2.648, 7.706, 11.263], [-5.311, 9.205, 11.263], [0.015, 3.055, 11.263], [0.015, 6.13, 11.263], [2.678, 1.557, 11.263], [2.677, 4.631, 11.263], [2.677, 7.706, 11.263], [0.015, 9.205, 11.263], [5.341, 3.055, 11.263], [5.34, 6.13, 11.263], [8.003, 1.556, 11.263], [-2.663, 4.613, 2.0], [-2.663, 7.688, 2.0], [0.0, 0.0, 2.0], [0.0, 3.075, 2.0], [0.0, 6.15, 2.0], [2.663, 1.538, 2.0], [2.663, 4.613, 2.0], [2.663, 7.688, 2.0], [5.326, 0.0, 2.0], [5.326, 3.075, 2.0], [5.326, 6.15, 2.0], [7.989, 1.538, 2.0], [-2.547, 4.709, 12.914], [7.302, 5.073, 13.327], [-2.546, 7.785, 12.914], [-3.347, 8.152, 13.326], [-5.211, 9.128, 12.914], [4.64, 8.762, 13.326], [0.116, 2.978, 12.914], [-0.686, 2.61, 13.325], [0.116, 6.052, 12.914], [-0.686, 5.686, 13.326], [2.779, 1.636, 12.914], [1.978, 2.006, 13.325], [2.778, 4.709, 12.914], [1.976, 5.077, 13.325], [2.778, 7.784, 12.914], [1.976, 8.151, 13.325], [0.116, 9.127, 12.914], [-0.685, 8.758, 13.325], [5.442, 2.976, 12.914], [4.642, 2.607, 13.326], [5.442, 6.053, 12.914], [4.639, 5.688, 13.326], [8.105, 1.634, 12.914], [7.303, 2.001, 13.326]], "held_atoms": [0, 1, 2, 3, 4, 5, 6, 7, 8, 9, 10, 11, 12, 13, 14, 15, 16, 17, 18, 19, 20, 21, 22, 23, 96, 97, 98, 99, 100, 101, 102, 103, 104, 105, 106, 107], "kicked_atoms": [72], "direction_of_the_kick": [0, 0, 1], "moves_of_over_0.2_Å_by_the_end_of_the_trial_at_20.66_eV": {"C 72": [0.07, -1.87, 5.87], "Si 84": [-0.24, 0.02, 0.3], "Si 87": [0.14, -0.26, 0.26], "Si 88": [0.08, 0.24, 0.45], "O 108": [-0.65, -0.19, 0.2], "H 109": [-0.26, 0.08, 0.37], "H 113": [0.0, -0.26, -0.09], "O 114": [0.22, -0.5, 0.36], "H 115": [0.39, -0.84, 0.18], "O 116": [0.52, 1.07, 0.39], "H 117": [0.67, 2.09, 0.28], "O 118": [0.26, -0.07, 0.0], "H 119": [0.19, -0.46, 0.05], "H 121": [0.01, -0.32, 0.2], "O 122": [0.42, 0.1, -0.06], "H 123": [0.34, -0.25, -0.02], "O 124": [-0.2, 0.35, -0.01], "H 125": [-0.27, 1.06, -0.14], "O 126": [-0.25, 0.0, 0.0], "H 127": [-0.31, 0.18, -0.01], "O 128": [-0.33, 0.19, -0.01], "H 129": [-0.22, 0.01, -0.02], "H 131": [0.01, -0.11, 0.21]}}, "run_times": ["r²SCAN relaxation in VASP (132 atoms): 755 s on 32 vCPUs (Intel Xeon).", "single point in VASP (r²SCAN), 7 runs (131 to 132 atoms): 136 to 1,082 s each on 32 vCPUs (AMD EPYC, Intel Xeon).", "single points of a free atom or molecule in VASP, in several spin states (r²SCAN) (1 atoms): 94 s on 16 vCPUs (AMD EPYC).", "a leg of a r²SCAN trajectory in VASP, 15 runs (132 atoms): 3,129 to 7,258 s each on 32 vCPUs (AMD EPYC, Intel Xeon).", "single points in VASP (r²SCAN, r²SCAN+rVV10, PBEsol, RPBE), 2 runs (131 to 132 atoms): 314 to 738 s each on 32 vCPUs (AMD EPYC, Intel Xeon).", "single points of a free atom or molecule in VASP, in several spin states (r²SCAN, r²SCAN+rVV10, PBEsol, RPBE) (1 atoms): 43 s on 16 vCPUs (AMD EPYC).", "r²SCAN single point in VASP, with Bader's charges by critic2 (132 atoms): 151 s on 32 vCPUs (AMD EPYC).", "single points in VASP (r²SCAN, HSE06), 2 runs (131 to 132 atoms): 1,801 to 3,554 s each on 32 vCPUs (AMD EPYC, Intel Xeon).", "single points of a free atom or molecule in VASP, in several spin states (r²SCAN, HSE06) (1 atoms): 45 s on 16 vCPUs (AMD EPYC)."]}